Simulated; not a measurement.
{"material": "amorphous SiO₂/largely crystalline HfO₂ with an oxide layer of 75% Gd and 25% V", "family": "dipole layers between amorphous silica and largely crystalline hafnia", "design": {"dopant": "V", "codopant": "Gd", "share": 75}, "added_cations_1e14_per_cm2": {"Gd": 5.44, "V": 1.81}, "method": "Learned potentials made this structure. NEP89 quenched the two films, and PET-MAD relaxed them, and then, with every mass set to 25 u, melted the middle of the stack at 5000 K, held it at 3200 K for 4.5 ps, cooled it to 1400 K in 9 ps and then to 100 K, and relaxed it. r²SCAN in VASP at 420 eV (PAW, Γ point, dipole correction) then relaxed it for up to 12 steps, towards 0.12 eV/Å. Atoms tagged 0 stayed where the potentials put them, and those tagged 2 moved as one body. A threshold shift is the vacuum step of a blank, which is the same stack with a layer of HfO₂, less this stack's. The learned potential is poor for open 4f shells, so it melted Y in place of Gd, and only the DFT relaxation tells the two apart. There Gd is trivalent, with its 4f electrons held in the core, so their levels are left out of the gap. Our DFT code has no PAW file of Eu, Gd or Yb with 4f in the core, so VASP calculated these cells. The undoped ones are our DFT code's.", "check_against_measurements": "This method missed its check: for six elements, differences between mean shifts were 0.32 V off, where 0.25 was allowed and predicting no change gives 0.44. That supports a large change's direction, and not its size. The other quantities are unchecked. Measured with Gd alone, in other stacks: about −0.35 V from a cap of unknown dose, though +0.11 V without the gate's silicon overlayer (Caraveo-Frescas et al., Applied Physics Letters, 2012). No measured shift was compared for V.", "limits": "There is no silicon channel, gate metal or fixed charge, and the layer was put at the interface by hand. The potentials have no explicit long-range electrostatics. PET-MAD's energies favour large dipoles more than r²SCAN's do, so it probably exaggerates differences between layers. The slab's free faces can set its gap. The melt's height is fixed by an assumed volume for each oxide, which the added thickness mostly repeats.", "note": "This is one small glass. Its step scatters from glass to glass by 0.6 to 1.2 V, depending on the layer, so only the mean of many is a prediction. A state's shares are of its weight inside VASP's PAW spheres, and another division would give other shares.", "zero_of_the_shifts": "The blank only adds HfO₂ to HfO₂, which should shift nothing, yet its vacuum step lies 0.26 ± 0.05 V from that of the stack with no layer, for an unknown cause. So the zero of these shifts is unsure by about that much, and those from the blank were mostly more negative than the measured ones.", "threshold_shift_of_all_cells_V": {"mean": -0.349, "standard_error": 0.066, "cells": 128, "mean_from_the_stack_with_no_layer": -0.084}, "r2SCAN": {"vacuum_step_hafnia_less_silica_eV": -1.214, "slab_gap_eV": 2.158, "highest_filled_state_shares": {"Si": 0.01, "O": 0.95, "Hf": 0.0, "Gd": 0.04, "V": 0.0}, "lowest_empty_state_shares": {"Si": 0.0, "O": 0.17, "Hf": 0.02, "Gd": 0.03, "V": 0.78}, "threshold_shift_V": -0.327, "largest_force_left_eV_per_angstrom": 0.7, "dopants": {"Gd": {"effective_coordination_number": 5.55, "oxygen_bond_angstrom": 2.294, "share_of_its_oxygens_on_Si": 0.58, "share_of_its_oxygens_on_Hf": 0.35}, "V": {"effective_coordination_number": 3.83, "oxygen_bond_angstrom": 1.718, "share_of_its_oxygens_on_Si": 0.25, "share_of_its_oxygens_on_Hf": 0.38}}, "Si_O_Si_bridges": 39, "oxygens_on_one_Si": 17, "O_O_bonds": 0}, "structure_from_the_learned_potentials": {"cell_angstrom": [10.5, 10.5, 30.0], "elements": "Si O Si O O O O Si Si Si O Si Si O O O O O Si O O O Si Si O O Si O O Si Si O Si O O O O O Si O O Si O O O O O Si Si O O O O Si Si O O O O O O Si Si O O O O Si O Si O O O Hf Hf O Hf Hf O Hf Hf O O O O O O O O O Hf Hf Hf O O O O O O O Hf Hf Hf Hf O O O O Hf O O O Hf O O Hf O O O O O Hf O O O O O Hf O O O O Hf O Hf Hf Hf Hf O O O O O Hf O O O O O O O O Gd O V Gd Gd Gd O Gd O O Gd O V O", "tags": "1111100100001101100111010101011000010011100001010010110000011100101110112221112112112111112221111212111212121111121222121121221211121111121112211111111111111111111111", "positions_angstrom": [[6.806, 5.545, 9.915], [1.185, 9.305, 11.453], [1.665, 8.004, 12.316], [2.202, 3.096, 11.866], [7.314, 0.409, 10.09], [4.228, 0.771, 6.248], [3.615, 0.023, 8.602], [10.256, 6.652, 10.382], [8.544, 1.323, 6.364], [1.654, 8.799, 6.868], [7.317, 7.693, 6.345], [6.32, 3.353, 6.4], [8.919, 4.986, 12.528], [7.425, 4.017, 9.801], [10.498, 6.438, 8.789], [6.603, 6.395, 11.214], [9.287, 5.528, 11.034], [3.289, 8.769, 6.699], [4.272, 9.977, 7.217], [4.333, 7.264, 9.802], [2.294, 5.219, 13.69], [0.243, 7.078, 16.649], [1.027, 1.058, 6.079], [6.068, 3.209, 9.403], [3.034, 5.487, 8.265], [5.532, 2.175, 10.497], [7.544, 6.204, 6.988], [9.484, 8.058, 10.527], [8.376, 9.32, 8.228], [3.02, 4.355, 12.433], [10.073, 9.518, 13.949], [3.107, 3.1, 7.374], [0.102, 6.146, 7.209], [7.594, 2.522, 5.815], [7.888, 10.376, 5.948], [7.078, 1.39, 12.561], [9.104, 5.886, 6.681], [1.35, 9.315, 8.41], [1.271, 2.593, 10.595], [9.879, 0.056, 10.004], [1.033, 6.751, 11.423], [2.081, 4.222, 7.909], [1.308, 1.248, 7.685], [0.946, 4.78, 6.902], [2.177, 1.953, 5.301], [10.308, 2.423, 11.194], [8.712, 1.345, 8.008], [6.273, 0.857, 11.251], [7.343, 9.203, 6.948], [6.665, 4.953, 6.407], [4.396, 3.968, 13.221], [1.139, 9.95, 5.821], [5.316, 10.138, 11.556], [3.852, 5.774, 9.66], [8.544, 0.18, 9.132], [5.803, 9.532, 7.34], [6.145, 2.661, 7.878], [0.892, 7.412, 6.56], [7.179, 6.339, 8.566], [7.753, 3.928, 12.56], [1.439, 3.654, 9.322], [1.105, 3.278, 17.077], [2.012, 0.276, 8.796], [4.918, 3.121, 5.563], [3.317, 5.25, 11.1], [10.025, 1.533, 5.719], [1.889, 1.138, 10.144], [10.101, 9.426, 11.102], [5.241, 4.745, 9.47], [3.613, 2.255, 6.074], [3.184, 7.865, 12.694], [0.109, 0.483, 14.235], [2.047, 9.675, 22.85], [9.053, 8.004, 23.98], [0.314, 5.567, 22.372], [0.285, 6.376, 20.377], [9.084, 2.603, 21.723], [3.892, 5.876, 18.32], [9.062, 4.578, 22.878], [0.211, 5.825, 18.398], [5.542, 8.064, 20.296], [7.303, 6.759, 24.108], [5.541, 7.12, 18.467], [7.244, 1.141, 21.568], [5.551, 1.612, 23.555], [6.204, 7.734, 13.984], [5.518, 9.899, 19.169], [3.788, 9.015, 20.783], [9.006, 7.167, 18.558], [5.599, 4.655, 19.091], [3.794, 0.276, 23.387], [7.295, 0.276, 23.399], [5.55, 8.012, 23.974], [5.529, 1.963, 19.778], [3.783, 3.66, 21.34], [7.62, 6.956, 16.405], [9.118, 1.5, 19.861], [3.805, 9.198, 24.69], [7.272, 1.761, 17.834], [9.053, 1.608, 23.571], [0.373, 0.57, 19.294], [5.565, 3.025, 17.952], [3.816, 0.409, 19.691], [3.813, 5.571, 22.371], [3.759, 6.395, 20.391], [2.052, 1.612, 23.553], [7.352, 6.408, 20.385], [2.042, 7.105, 22.174], [7.266, 5.785, 18.365], [3.831, 1.146, 21.583], [0.094, 2.147, 17.702], [0.224, 9.128, 20.293], [2.023, 2.636, 21.727], [5.564, 4.584, 22.868], [6.33, 5.244, 14.723], [0.292, 0.274, 23.398], [5.544, 7.104, 22.168], [3.803, 6.757, 24.111], [9.301, 9.728, 12.491], [0.299, 9.194, 24.699], [1.699, 4.382, 18.146], [7.252, 0.5, 19.56], [7.292, 9.197, 24.699], [0.299, 3.661, 21.292], [2.062, 4.582, 22.869], [0.304, 6.753, 24.117], [7.349, 3.659, 21.334], [7.318, 5.568, 22.37], [9.068, 4.619, 18.419], [2.059, 7.058, 18.597], [3.139, 10.367, 15.848], [5.552, 9.677, 22.838], [9.228, 8.607, 17.033], [7.29, 9.06, 20.761], [8.668, 2.983, 16.96], [8.956, 8.072, 20.374], [5.568, 2.724, 21.776], [2.049, 8.007, 23.979], [9.056, 8.929, 15.061], [2.019, 1.655, 19.789], [0.348, 1.092, 21.581], [9.056, 7.101, 22.172], [9.047, 9.671, 22.853], [2.051, 8.049, 20.34], [8.278, 2.582, 15.092], [2.365, 9.719, 18.868], [3.987, 1.52, 17.838], [3.484, 6.863, 16.501], [4.947, 2.037, 15.467], [8.432, 9.653, 18.572], [7.024, 4.193, 17.04], [0.696, 8.189, 13.727], [5.124, 8.039, 11.696], [10.179, 4.279, 13.268], [7.236, 6.672, 14.693], [9.413, 2.022, 13.084], [0.358, 5.799, 14.632], [2.108, 8.636, 16.927], [2.182, 2.604, 16.062], [4.108, 5.402, 15.051], [0.258, 9.791, 17.44], [8.707, 6.252, 13.662], [6.34, 2.99, 13.871], [0.046, 4.209, 16.212], [3.532, 1.443, 16.178], [4.24, 4.344, 16.968]]}, "structure_after_r2SCAN": {"cell_angstrom": [10.5, 10.5, 30.0], "elements": "Si O Si O O O O Si Si Si O Si Si O O O O O Si O O O Si Si O O Si O O Si Si O Si O O O O O Si O O Si O O O O O Si Si O O O O Si Si O O O O O O Si Si O O O O Si O Si O O O Hf Hf O Hf Hf O Hf Hf O O O O O O O O O Hf Hf Hf O O O O O O O Hf Hf Hf Hf O O O O Hf O O O Hf O O Hf O O O O O Hf O O O O O Hf O O O O Hf O Hf Hf Hf Hf O O O O O Hf O O O O O O O O Gd O V Gd Gd Gd O Gd O O Gd O V O", "tags": "1111100100001101100111010101011000010011100001010010110000011100101110112221112112112111112221111212111212121111121222121121221211121111121112211111111111111111111111", "positions_angstrom": [[6.843, 5.539, 9.914], [1.252, 9.292, 11.382], [1.66, 7.996, 12.277], [2.274, 3.062, 11.786], [7.372, 0.424, 10.153], [4.228, 0.771, 6.248], [3.615, 0.023, 8.602], [10.25, 6.644, 10.364], [8.544, 1.323, 6.364], [1.654, 8.799, 6.868], [7.317, 7.693, 6.345], [6.32, 3.353, 6.4], [8.928, 4.957, 12.445], [7.449, 4.011, 9.78], [10.498, 6.438, 8.789], [6.613, 6.388, 11.21], [9.28, 5.494, 10.942], [3.289, 8.769, 6.699], [4.272, 9.977, 7.217], [4.372, 7.287, 9.675], [2.307, 5.234, 13.478], [-0.127, 7.207, 16.324], [1.027, 1.058, 6.079], [6.082, 3.216, 9.396], [3.034, 5.487, 8.265], [5.558, 2.193, 10.5], [7.544, 6.204, 6.988], [9.514, 8.067, 10.524], [8.376, 9.32, 8.228], [3.067, 4.346, 12.307], [9.932, 9.46, 13.832], [3.107, 3.1, 7.374], [0.102, 6.146, 7.209], [7.594, 2.522, 5.815], [7.888, 10.376, 5.948], [7.08, 1.411, 12.614], [9.104, 5.886, 6.681], [1.35, 9.315, 8.41], [1.274, 2.577, 10.568], [9.945, 0.06, 9.894], [1.01, 6.735, 11.428], [2.081, 4.222, 7.909], [1.308, 1.248, 7.685], [0.946, 4.78, 6.902], [2.177, 1.953, 5.301], [10.333, 2.38, 11.201], [8.712, 1.345, 8.008], [6.303, 0.91, 11.285], [7.343, 9.203, 6.948], [6.665, 4.953, 6.407], [4.472, 4.074, 13.059], [1.139, 9.95, 5.821], [5.343, 10.19, 11.567], [3.895, 5.788, 9.592], [8.544, 0.18, 9.132], [5.803, 9.532, 7.34], [6.145, 2.661, 7.878], [0.892, 7.412, 6.56], [7.179, 6.339, 8.566], [7.772, 3.896, 12.519], [1.42, 3.642, 9.302], [0.99, 3.401, 16.84], [2.012, 0.276, 8.796], [4.918, 3.121, 5.563], [3.306, 5.289, 10.998], [10.025, 1.533, 5.719], [1.908, 1.122, 10.146], [10.178, 9.452, 11.0], [5.271, 4.75, 9.447], [3.613, 2.255, 6.074], [3.174, 7.798, 12.699], [-0.006, 0.336, 14.363], [1.661, 9.698, 22.372], [8.667, 8.026, 23.502], [-0.072, 5.59, 21.894], [-0.002, 6.353, 19.964], [8.689, 2.648, 21.265], [3.448, 5.863, 17.835], [8.676, 4.6, 22.399], [-0.127, 5.883, 17.984], [5.1, 8.05, 19.809], [6.917, 6.781, 23.63], [5.163, 7.103, 17.991], [6.925, 1.17, 21.092], [5.165, 1.634, 23.076], [5.987, 7.765, 13.77], [5.095, 9.907, 18.702], [3.374, 9.041, 20.303], [8.714, 7.164, 18.208], [5.214, 4.644, 18.675], [3.408, 0.299, 22.909], [6.909, 0.298, 22.92], [5.164, 8.035, 23.495], [5.117, 1.962, 19.348], [3.402, 3.69, 20.906], [7.337, 6.994, 16.161], [8.704, 1.644, 19.192], [3.419, 9.221, 24.212], [6.78, 1.678, 17.431], [8.667, 1.63, 23.092], [0.063, 0.617, 18.924], [5.182, 3.052, 17.486], [3.433, 0.442, 19.272], [3.428, 5.593, 21.892], [3.406, 6.425, 19.922], [1.666, 1.634, 23.074], [6.955, 6.437, 19.937], [1.656, 7.128, 21.695], [6.866, 5.747, 17.986], [3.482, 1.178, 21.151], [-0.01, 2.263, 17.444], [-0.194, 9.141, 19.888], [1.659, 2.697, 21.299], [5.178, 4.607, 22.389], [6.418, 5.382, 14.438], [-0.094, 0.296, 22.919], [5.158, 7.127, 21.69], [3.417, 6.779, 23.633], [9.356, 9.852, 12.343], [-0.087, 9.216, 24.22], [1.695, 4.467, 17.889], [6.796, 0.485, 19.131], [6.907, 9.219, 24.22], [-0.085, 3.662, 20.869], [1.676, 4.604, 22.39], [-0.082, 6.776, 23.639], [6.96, 3.688, 20.869], [6.932, 5.591, 21.892], [8.728, 4.636, 18.15], [1.67, 7.158, 18.164], [2.892, 10.434, 15.376], [5.166, 9.699, 22.36], [8.838, 8.605, 16.714], [6.815, 9.068, 20.37], [8.404, 2.832, 17.051], [8.504, 8.147, 19.952], [5.179, 2.753, 21.314], [1.663, 8.03, 23.5], [8.709, 8.786, 14.684], [1.68, 1.696, 19.454], [-0.148, 1.101, 21.081], [8.67, 7.123, 21.694], [8.661, 9.694, 22.374], [1.621, 8.083, 19.902], [8.31, 2.535, 15.128], [1.904, 9.842, 18.458], [3.504, 1.609, 17.464], [2.937, 6.894, 16.046], [4.74, 2.103, 15.298], [7.949, 9.585, 18.225], [6.77, 4.096, 16.72], [0.647, 8.221, 13.653], [5.114, 8.089, 11.563], [10.183, 4.263, 13.202], [7.238, 6.828, 14.4], [9.379, 1.984, 13.116], [0.437, 5.85, 14.469], [1.696, 8.778, 16.463], [1.895, 2.731, 15.653], [4.143, 5.931, 14.542], [-0.224, 9.879, 17.121], [8.738, 6.316, 13.447], [6.346, 3.076, 13.95], [-0.04, 4.475, 16.158], [3.215, 1.519, 15.771], [4.103, 4.564, 16.411]]}, "run_times": ["melt and quench of 2 cells with the learned potential PET-MAD, 64 runs (166 atoms): 2,123 to 7,068 s each on 4 vCPUs (AMD EPYC, Intel Xeon).", "r²SCAN relaxation in VASP, 128 runs (166 atoms): 1,186 to 7,533 s each on 16 vCPUs (AMD EPYC, Intel Xeon).", "HSE06 single point in VASP, 4 runs (166 atoms): 1,596 to 2,105 s each on 16 vCPUs (AMD EPYC)."]}